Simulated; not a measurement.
{"material": "MgB₂ on GaN(10-10)", "family": "contacts to nitride semiconductors", "design": {"semiconductor": "GaN", "face": "(10-10)", "contact": "MgB2"}, "name": "MgB₂ on GaN(10-10)", "semiconductor": "GaN", "semiconductor_face": "(10-10)", "contact": "MgB2", "contact_structure": "relaxed from COD 1000026", "contact_space_group": "P6/mmm", "spin": "none, so any magnetic order is left out", "terminating_element": null, "segregated_element": null, "method": "Periodic cells of alternating semiconductor and contact, each with two interfaces and its own orientation of the contact, which takes the strain. The learned potential PET-MAD chose each cell's endings and arrangement. Our DFT code then relaxed all but the semiconductor's middle in r²SCAN (PAW, 480 eV). A barrier joins r²SCAN's Fermi level to the bulk's HSE06 band edges through the electrostatic potential in that middle, with spin–orbit coupling in the valence edge. It and the interface energy are means of the cell's two interfaces. The interface energy is against the bulk semiconductor and the strained contact, whose strain energy is the learned potential's, at the chemical potentials given, which are in the middle of any range that is left free, and against the pure element for any added atoms. That with no reservoir has each cell at the potentials that favour it least, of those that the two crystals allow. A relaxation has settled once its forces are under 0.12 eV/Å and the next step promises under 0.03 eV, or once they are under 0.35 eV/Å and two steps have gained under 0.03 eV.", "check_against_measurements": {"summary": "This method failed its comparison with measurements on such contacts. Against published electron barriers of 13 contacts on GaN and AlN, it was 1.16 eV off (root mean square), though studies of n-type and p-type layers differ by more than that among themselves. Within one study, the difference between two contacts was 1.00 eV off, which is worse than the 0.42 eV of predicting none. AlGaN₂, BN, most compounds and interface energies are unchecked. That comparison came before the search was made to favour stoichiometric faces, and a rerun of most of its cases was still worse than predicting none. The calculated gaps of GaN and AlN are 3.15 and 5.61 eV, against a measured 3.43 (Liu et al., MRS Proceedings) and 6.02 (Physical Review B 82, 075208, 2010). So these values are this method's, and aren't known to be a real contact's.", "properties": {}}, "notes": ["every interface is clean and at 0 K; the search lets the outer 3 to 4 Å of each crystal mix, which for a reactive metal can take up most or all of the contact, as that may be only 11 Å thick", "the search is short and can miss the lowest arrangement, and the barriers have no image lowering or band bending", "the k-mesh is shifted to leave out the zone's centre, so states at a band's very edge aren't sampled; a negative barrier means that the Fermi level lies in the band, and its size is rough", "VASP supplied the band edges' small steps from the k-mesh to the true extrema, and the spin–orbit shift", "in choosing the cells, any more or less N than a stoichiometric face has was priced at whichever end of the semiconductor's range of chemical potentials favours it least"], "caution": "Some of these results are doubtful; see the notes after them.", "electron_barrier_eV": 1.59, "hole_barrier_eV": 1.57, "hse06_band_gap_eV": 3.15, "interface_energy_J_per_m2": 1.01, "interface_energy_with_no_reservoir_J_per_m2": 1.14, "values_are": "means over the cells", "cells_without_a_result": 0, "barrier_standard_error_eV": 0.27, "barrier_standard_error_is": "from the 0.27 eV by which such a contact's cells usually scatter", "chemical_potentials_against_the_elements_eV": {"Ga": -0.65, "N": -0.65, "Mg": -0.27, "B": -0.14}, "cells": [{"contact_face": "(0001)", "contact_strains_percent": [3.9, -2.3], "area_angstrom2": 33.1, "formula": "B32Ga32Mg18N32", "electron_barrier_eV": 1.59, "hole_barrier_eV": 1.57, "interface_energy_J_per_m2": 1.01, "k_mesh": [6, 6, 1], "largest_force_eV_per_angstrom": 0.111, "relaxation_settled": true, "thickest_mixed_layer_angstrom": 2.3, "contact_atoms": 50, "contact_atoms_over_3.6_angstrom_from_the_semiconductors": 26, "structure_from_the_learned_potential": {"lattice_angstrom": [[3.188, 5.194, 0.0], [-3.188, 5.194, 0.0], [1.594, 0.005, 37.837]], "species": ["B", "B", "B", "B", "B", "B", "B", "B", "Ga", "Mg", "Mg", "N", "N", "Mg", "Ga", "Ga", "Ga", "N", "N", "N", "N", "Ga", "Ga", "Ga", "N", "Ga", "N", "Ga", "N", "Ga", "N", "Ga", "N", "Ga", "N", "Ga", "N", "Ga", "N", "Ga", "N", "Ga", "N", "Ga", "N", "Ga", "N", "Ga", "N", "Ga", "N", "Ga", "N", "Ga", "N", "Ga", "N", "Ga", "N", "N", "Ga", "N", "Ga", "Ga", "Ga", "N", "N", "N", "N", "Ga", "Ga", "Ga", "Mg", "N", "N", "Mg", "Mg", "Ga", "B", "B", "B", "B", "B", "B", "B", "B", "Mg", "Mg", "Mg", "Mg", "B", "B", "B", "B", "B", "B", "B", "B", "Mg", "Mg", "Mg", "Mg", "B", "B", "B", "B", "B", "B", "B", "B", "Mg", "Mg", "Mg", "Mg"], "cartesian_positions_angstrom": [[-1.593, 7.417, -13.749], [-1.593, 3.914, -13.736], [0.021, 6.539, -13.704], [-0.02, 1.345, -13.702], [0.021, 4.792, -13.704], [-0.02, 9.986, -13.701], [1.596, 3.952, -13.664], [1.595, 7.381, -13.649], [-1.592, 5.69, -12.366], [0.012, 3.066, -11.907], [-0.01, 8.258, -11.906], [1.592, 3.173, -10.352], [-1.597, 3.143, -10.253], [1.592, 5.198, -10.078], [-1.595, 5.139, -10.02], [-0.046, 7.756, -9.212], [0.043, 2.561, -9.213], [0.048, 0.64, -9.156], [-0.052, 5.834, -9.156], [-0.007, 8.431, -7.382], [0.006, 3.237, -7.383], [-0.004, 5.198, -7.343], [0.004, 10.392, -7.342], [1.594, 7.789, -6.455], [1.593, 5.834, -6.429], [-1.594, 7.784, -6.44], [-1.595, 5.829, -6.41], [1.594, 5.196, -4.592], [1.594, 3.24, -4.605], [-1.594, 5.19, -4.585], [-1.595, 3.234, -4.611], [0.0, 2.599, -3.682], [0.0, 0.642, -3.682], [0.0, 7.792, -3.682], [0.0, 5.836, -3.682], [0.0, 0.002, -1.841], [0.0, 8.433, -1.841], [0.0, 5.196, -1.841], [0.0, 3.239, -1.841], [1.594, 2.599, -0.92], [-1.594, 5.836, -0.92], [-1.594, 2.599, -0.92], [1.594, 5.836, -0.92], [-1.594, 5.196, 0.92], [-1.594, 3.239, 0.92], [1.594, 5.196, 0.92], [1.594, 3.239, 0.92], [0.0, 7.792, 1.841], [0.0, 5.836, 1.841], [0.0, 2.599, 1.841], [0.0, 0.642, 1.841], [0.0, 5.196, 3.682], [0.0, 3.239, 3.682], [0.0, 0.002, 3.682], [0.0, 8.433, 3.682], [-1.594, 2.602, 4.593], [1.594, 5.84, 4.604], [1.595, 2.596, 4.586], [-1.595, 5.834, 4.61], [1.594, 3.24, 6.41], [1.594, 5.195, 6.44], [-1.594, 3.245, 6.429], [-1.594, 5.2, 6.455], [0.004, 2.612, 7.344], [-0.003, 7.806, 7.344], [-0.007, 0.65, 7.382], [0.006, 5.844, 7.382], [-0.05, 8.447, 9.156], [0.049, 3.252, 9.156], [0.045, 5.174, 9.212], [-0.043, 10.369, 9.212], [-1.594, 7.754, 10.021], [1.594, 7.815, 10.084], [-1.595, 5.756, 10.255], [1.593, 5.786, 10.351], [0.009, 5.677, 11.905], [-0.016, 0.48, 11.906], [1.593, 3.103, 12.37], [-1.596, 4.794, 13.648], [1.594, 6.561, 13.664], [-0.023, 2.206, 13.7], [0.019, 7.4, 13.703], [-0.022, 3.954, 13.702], [0.02, 9.148, 13.706], [-1.595, 6.521, 13.736], [1.594, 4.832, 13.75], [0.002, 0.485, 15.446], [-1.596, 3.082, 15.429], [1.592, 3.082, 15.473], [-0.004, 5.679, 15.446], [-1.596, 4.813, 17.179], [-0.002, 2.215, 17.19], [-0.001, 7.409, 17.188], [1.593, 4.814, 17.193], [-1.595, 6.54, 17.194], [-0.001, 3.945, 17.188], [-0.0, 9.139, 17.188], [1.594, 6.542, 17.18], [-0.002, 0.483, 18.926], [-1.596, 3.08, 18.921], [1.592, 3.08, 18.925], [-0.002, 5.676, 18.921], [-1.596, 4.809, 20.648], [-0.001, 2.213, 20.658], [-0.001, 7.408, 20.644], [1.593, 4.81, 20.65], [-1.595, 6.539, 20.649], [-0.0, 3.941, 20.643], [-0.0, 9.136, 20.658], [1.594, 6.539, 20.648], [-0.0, 0.48, 22.417], [-1.592, 3.077, 22.399], [1.59, 3.077, 22.399], [-0.002, 5.674, 22.371]]}, "structure_relaxed_in_r2scan": {"lattice_angstrom": [[3.188, 5.194, 0.0], [-3.188, 5.194, 0.0], [1.592, 0.012, 37.951]], "species": ["B", "B", "B", "B", "B", "B", "B", "B", "Ga", "Mg", "Mg", "N", "N", "Mg", "Ga", "Ga", "Ga", "N", "N", "N", "N", "Ga", "Ga", "Ga", "N", "Ga", "N", "Ga", "N", "Ga", "N", "Ga", "N", "Ga", "N", "Ga", "N", "Ga", "N", "Ga", "N", "Ga", "N", "Ga", "N", "Ga", "N", "Ga", "N", "Ga", "N", "Ga", "N", "Ga", "N", "Ga", "N", "Ga", "N", "N", "Ga", "N", "Ga", "Ga", "Ga", "N", "N", "N", "N", "Ga", "Ga", "Ga", "Mg", "N", "N", "Mg", "Mg", "Ga", "B", "B", "B", "B", "B", "B", "B", "B", "Mg", "Mg", "Mg", "Mg", "B", "B", "B", "B", "B", "B", "B", "B", "Mg", "Mg", "Mg", "Mg", "B", "B", "B", "B", "B", "B", "B", "B", "Mg", "Mg", "Mg", "Mg"], "cartesian_positions_angstrom": [[-1.594, 7.408, -13.75], [-1.592, 3.919, -13.751], [0.021, 6.546, -13.71], [-0.018, 1.353, -13.71], [0.017, 4.778, -13.721], [-0.016, 9.972, -13.722], [1.595, 3.961, -13.673], [1.595, 7.365, -13.645], [-1.594, 5.684, -12.378], [0.01, 3.073, -11.894], [-0.01, 8.267, -11.894], [1.594, 3.2, -10.356], [-1.595, 3.141, -10.255], [1.593, 5.227, -10.07], [-1.595, 5.148, -10.033], [-0.046, 7.765, -9.21], [0.045, 2.571, -9.21], [0.053, 0.652, -9.149], [-0.055, 5.847, -9.149], [-0.007, 8.439, -7.381], [0.006, 3.245, -7.381], [-0.006, 5.205, -7.342], [0.006, 10.398, -7.342], [1.594, 7.793, -6.457], [1.594, 5.84, -6.43], [-1.594, 7.79, -6.441], [-1.595, 5.837, -6.408], [1.594, 5.199, -4.597], [1.594, 3.243, -4.602], [-1.594, 5.192, -4.589], [-1.594, 3.236, -4.609], [0.0, 2.599, -3.682], [0.0, 0.642, -3.682], [0.0, 7.792, -3.682], [0.0, 5.836, -3.682], [0.0, 0.002, -1.841], [0.0, 8.433, -1.841], [0.0, 5.196, -1.841], [0.0, 3.239, -1.841], [1.594, 2.599, -0.92], [-1.594, 5.836, -0.92], [-1.594, 2.599, -0.92], [1.594, 5.836, -0.92], [-1.594, 5.196, 0.92], [-1.594, 3.239, 0.92], [1.594, 5.196, 0.92], [1.594, 3.239, 0.92], [0.0, 7.792, 1.841], [0.0, 5.836, 1.841], [0.0, 2.599, 1.841], [0.0, 0.642, 1.841], [0.0, 5.196, 3.682], [0.0, 3.239, 3.682], [0.0, 0.002, 3.682], [0.0, 8.433, 3.682], [-1.594, 2.602, 4.594], [1.594, 5.84, 4.599], [1.594, 2.595, 4.586], [-1.594, 5.834, 4.606], [1.594, 3.24, 6.404], [1.594, 5.192, 6.435], [-1.594, 3.244, 6.424], [-1.594, 5.196, 6.451], [0.005, 2.608, 7.334], [-0.006, 7.802, 7.334], [-0.007, 0.649, 7.372], [0.006, 5.843, 7.372], [-0.054, 8.445, 9.139], [0.053, 3.251, 9.138], [0.045, 5.168, 9.199], [-0.046, 10.362, 9.199], [-1.595, 7.746, 10.018], [1.594, 7.824, 10.056], [-1.595, 5.739, 10.242], [1.594, 5.798, 10.342], [0.008, 5.675, 11.876], [-0.009, 0.481, 11.877], [1.593, 3.096, 12.357], [-1.595, 4.777, 13.623], [1.594, 6.566, 13.648], [-0.018, 2.19, 13.698], [0.015, 7.384, 13.697], [-0.02, 3.958, 13.688], [0.019, 9.151, 13.689], [-1.594, 6.524, 13.728], [1.592, 4.82, 13.727], [0.002, 0.479, 15.458], [-1.595, 3.077, 15.429], [1.593, 3.076, 15.488], [-0.004, 5.673, 15.458], [-1.595, 4.802, 17.203], [-0.002, 2.206, 17.208], [-0.001, 7.399, 17.207], [1.592, 4.805, 17.213], [-1.594, 6.548, 17.216], [-0.001, 3.952, 17.205], [-0.0, 9.146, 17.206], [1.593, 6.55, 17.202], [-0.002, 0.482, 18.964], [-1.596, 3.079, 18.958], [1.593, 3.079, 18.963], [-0.001, 5.676, 18.959], [-1.596, 4.803, 20.715], [-0.001, 2.206, 20.72], [-0.002, 7.402, 20.71], [1.593, 4.802, 20.716], [-1.595, 6.55, 20.717], [-0.0, 3.951, 20.707], [-0.002, 9.147, 20.721], [1.594, 6.55, 20.716], [-0.001, 0.483, 22.495], [-1.593, 3.078, 22.466], [1.59, 3.078, 22.466], [-0.001, 5.675, 22.436]]}}], "notes_on_the_results": {"notes": ["in its cell the two crystals have mixed, so the interface isn't abrupt: the barrier there is that of the mixed layer found, and not of the contact's own crystal and face, and the interface energy includes the heat of that reaction, as far as this thin cell and short search let it go", "the search could add or remove atoms at the chemical potentials given, as if from a reservoir, and the interface energy includes what that gained; had the two crystals been their only source, with pure elements left over, the same cells would give 1.14 J/m², or less if those elements reacted in turn"]}, "run_times": ["structure search with the learned potential PET-MAD, 2 runs (114 to 226 atoms): 425 to 1,165 s each on 16 vCPUs (AMD EPYC, Intel Xeon).", "r²SCAN relaxation in our DFT code (114 atoms): 284 s on 16 vCPUs (Intel Xeon).", "r²SCAN single point in our DFT code (114 atoms): 505 s on 16 vCPUs (Intel Xeon)."]}